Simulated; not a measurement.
{"series": "Exchange of hydroxide, oxide or water for L, with a charge of 0, to give B(III) with 1 × L, at a net charge of 0", "what_changes": "the ligand L", "about": "These values are gathered from the members' own records, and the series may have further members that aren't given here. A pair of members is compared in the methods that have both. The methods disagree on it if two put it in opposite orders, each by more than any stated margin, and it's otherwise too close to tell if one is within that margin. Signs are counted likewise. A percentage is null where the mean size is within the margin. Agreement between methods doesn't show that they're right.", "quantities": [{"quantity": "log₁₀ K of exchange, with 12 outer waters", "methods_and_checks": ["Single points in def2-TZVPD and SMD water, with any CCSD(T) in a local approximation (DLPNO) and near its basis limit, on B3LYP-D4's structures and vibrations of the lowest forms that a learned potential proposed, at 25 °C. Any CCSD(T) has ωB97M-V's outer waters. All methods share their arrangements, which scatter by about 6 kJ/mol a solute, so small differences between members may be chance. We found too few measured constants of this sort to check it. As a rough guide, this is the check of our binding constants. Against 553 binding constants that were measured, or follow from measured constants, ωB97M-V's values with 12 outer waters were 2.5 powers of ten off on average (50% of their mean size), with a mean error of +1.8."], "members": [{"member": "L-tartrate, as C₄H₆O₆", "note": "[B(OH)₃] + C₄H₆O₆ ⇌ [B(C₄H₄O₆)(OH)] + 2 H₂O.", "ωB97M-V": -1.8, "PBE0-D3(BJ)": -1.4, "r²SCAN-D4": -2.2, "CCSD(T)": -1.0}, {"member": "acetate, as C₂H₄O₂", "note": "[B(OH)₃] + C₂H₄O₂ ⇌ [B(C₂H₃O₂)(OH)₂] + H₂O.", "ωB97M-V": -4.9, "PBE0-D3(BJ)": -6.7, "r²SCAN-D4": -6.2, "CCSD(T)": -4.6}, {"member": "catecholate, as C₆H₆O₂", "note": "[B(OH)₃] + C₆H₆O₂ ⇌ [B(C₆H₅O₂)(OH)₂] + H₂O.", "ωB97M-V": -1.9, "PBE0-D3(BJ)": -2.0, "r²SCAN-D4": -2.5, "CCSD(T)": -1.7}, {"member": "citrate, as C₆H₈O₇", "note": "[B(OH)₃] + C₆H₈O₇ ⇌ [B(C₆H₆O₇)(OH)(H₂O)] + H₂O.", "ωB97M-V": 0.7, "PBE0-D3(BJ)": 2.3, "r²SCAN-D4": 1.4, "CCSD(T)": 0.4}, {"member": "fluoride, as HF", "note": "[B(OH)₃] + HF ⇌ [BF(OH)₂(H₂O)].", "ωB97M-V": 1.5, "PBE0-D3(BJ)": 0.9, "r²SCAN-D4": 0.7}, {"member": "glycinate, as C₂H₅NO₂", "note": "[B(OH)₃] + C₂H₅NO₂ ⇌ [B(C₂H₄NO₂)(OH)₂] + H₂O.", "ωB97M-V": -2.7, "PBE0-D3(BJ)": -3.4, "r²SCAN-D4": -4.6, "CCSD(T)": -2.4}, {"member": "malonate, as C₃H₄O₄", "note": "[B(OH)₃] + C₃H₄O₄ ⇌ [B(C₃H₃O₄)(OH)₂(H₂O)].", "ωB97M-V": -3.2, "PBE0-D3(BJ)": -4.4, "r²SCAN-D4": -3.5, "CCSD(T)": -3.8}, {"member": "oxalate, as C₂H₂O₄", "note": "[B(OH)₃] + C₂H₂O₄ ⇌ [B(C₂O₄)(OH)(H₂O)] + H₂O. Its record lists a doubt.", "ωB97M-V": 1.0, "PBE0-D3(BJ)": 2.4, "r²SCAN-D4": 1.1, "CCSD(T)": 1.3}, {"member": "peroxide, as H₂O₂", "note": "[B(OH)₃] + H₂O₂ ⇌ [B(HO₂)(OH)₂] + H₂O.", "ωB97M-V": 0.2, "PBE0-D3(BJ)": 0.5, "r²SCAN-D4": 0.5, "CCSD(T)": 0.5}, {"member": "phosphate, as H₃PO₄", "note": "[B(OH)₃] + H₃PO₄ ⇌ [B(H₂PO₄)(OH)₂(H₂O)].", "ωB97M-V": -1.2, "PBE0-D3(BJ)": -3.3, "r²SCAN-D4": -2.0}, {"member": "silicate, as H₄SiO₄", "note": "[B(OH)₃] + H₄SiO₄ ⇌ [B(H₃SiO₄)(OH)₂] + H₂O.", "ωB97M-V": 0.3, "PBE0-D3(BJ)": 0.0, "r²SCAN-D4": 0.0, "CCSD(T)": 0.5}], "agreement": {"margin": 0.5, "all methods": {"on_each_member's_sign": {"agree": 8, "disagree": 0, "too_close_to_tell": 3}, "on_each_pair's_order": {"agree": 43, "disagree": 4, "too_close_to_tell": 8}}, "PBE0-D3(BJ) against ωB97M-V": {"on_each_member's_sign": {"agree": 9, "disagree": 0, "too_close_to_tell": 2}, "on_each_pair's_order": {"agree": 43, "disagree": 3, "too_close_to_tell": 9}, "mean_difference": -0.282, "mean_absolute_difference_as_percent_of_the_mean_size": 54.1, "mean_absolute_difference_in_changes_between_members_as_percent_of_their_mean_size": 59.0}, "r²SCAN-D4 against ωB97M-V": {"on_each_member's_sign": {"agree": 9, "disagree": 0, "too_close_to_tell": 2}, "on_each_pair's_order": {"agree": 44, "disagree": 1, "too_close_to_tell": 10}, "mean_difference": -0.482, "mean_absolute_difference_as_percent_of_the_mean_size": 38.7, "mean_absolute_difference_in_changes_between_members_as_percent_of_their_mean_size": 35.8}, "CCSD(T) against ωB97M-V": {"on_each_member's_sign": {"agree": 6, "disagree": 0, "too_close_to_tell": 3}, "on_each_pair's_order": {"agree": 30, "disagree": 0, "too_close_to_tell": 6}, "mean_difference": 0.167, "mean_absolute_difference_as_percent_of_the_mean_size": 19.8, "mean_absolute_difference_in_changes_between_members_as_percent_of_their_mean_size": 17.7}}}, {"quantity": "log₁₀ K of exchange, with no outer waters", "methods_and_checks": ["Single points in def2-TZVPD and SMD water, with any CCSD(T) in a local approximation (DLPNO) and near its basis limit, on B3LYP-D4's structures and vibrations of the lowest forms that a learned potential proposed, at 25 °C. Each species' form was chosen by ωB97M-V, allowing for outer waters, and so needn't be its lowest without them, or in another method. We found too few measured constants of this sort to check it. As a rough guide, this is the check of our binding constants. Against 553 binding constants that were measured, or follow from measured constants, ωB97M-V's values with no outer waters were 9.3 powers of ten off on average (185% of their mean size), with a mean error of +9.3."]}, {"quantity": "the product's shortest bond from the centre to that ligand, in Å", "methods_and_checks": ["B3LYP-D4 in C-PCM water, with no outer waters. Each species' form was chosen by ωB97M-V, allowing for outer waters, and so needn't be its lowest without them, or in another method."], "members": [{"member": "L-tartrate, as C₄H₆O₆", "note": "In [B(C₄H₄O₆)(OH)].", "B3LYP-D4": 1.38}, {"member": "acetate, as C₂H₄O₂", "note": "In [B(C₂H₃O₂)(OH)₂].", "B3LYP-D4": 1.412}, {"member": "catecholate, as C₆H₆O₂", "note": "In [B(C₆H₅O₂)(OH)₂].", "B3LYP-D4": 1.379}, {"member": "citrate, as C₆H₈O₇", "note": "In [B(C₆H₆O₇)(OH)(H₂O)].", "B3LYP-D4": 1.454}, {"member": "fluoride, as HF", "note": "In [BF(OH)₂].", "B3LYP-D4": 1.351}, {"member": "glycinate, as C₂H₅NO₂", "note": "In [B(C₂H₄NO₂)(OH)₂].", "B3LYP-D4": 1.524}, {"member": "malonate, as C₃H₄O₄", "note": "In [B(C₃H₃O₄)(OH)₂(H₂O)].", "B3LYP-D4": 1.49}, {"member": "oxalate, as C₂H₂O₄", "note": "In [B(C₂O₄)(OH)(H₂O)].", "B3LYP-D4": 1.483}, {"member": "peroxide, as H₂O₂", "note": "In [B(HO₂)(OH)₂].", "B3LYP-D4": 1.398}, {"member": "phosphate, as H₃PO₄", "note": "In [B(H₂PO₄)(OH)₂].", "B3LYP-D4": 1.408}, {"member": "silicate, as H₄SiO₄", "note": "In [B(H₃SiO₄)(OH)₂].", "B3LYP-D4": 1.374}]}]}